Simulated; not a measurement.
{"property": "capture of carriers at a defect's level", "host": "crystalline InGaZnO₄, with Ga and Zn ordered in rows", "formula": "InGaZnO4", "space_group": "P2/m", "defect": "Mn on a site of Ga", "symbol": "Mn_Ga", "level": "(+1/0)", "series": ["Capture at the levels of Mn_Ga in crystalline InGaZnO₄, with Ga and Zn ordered in rows", "Capture at the (+1/0) level of Mn_Ga in crystalline InGaZnO₄, with Ga and Zn ordered in rows, alone and with a neighbouring defect", "Capture at the (+1/0) level of defects on a site of Ga in crystalline InGaZnO₄, with Ga and Zn ordered in rows", "Capture at the (+1/0) level of Mn on a cation's site, in several hosts"], "method": "Every value is calculated by DFT, and not measured, in our plane-wave PAW DFT code. Each is under its method's name: the screened hybrid HSE06; DD-r²SCAN, which is r²SCAN with a share of 1/ε∞ = 0.247 of unscreened exact exchange; the middle-range hybrid HISS; or plain r²SCAN, whose gap is too narrow. The cell has 168 sites, on r²SCAN's lattice, with one mean-value k-point and smooth cutoffs centred on 510 eV (HSE06 and HISS) and 540 eV (DD-r²SCAN and r²SCAN). Each charge's start came from a search of many sites, shapes and spins in r²SCAN and HSE06. HSE06 relaxed those starts. To find two states that a downhill path joins, one charge's structure is then given the other charge and relaxed. Each method relaxed both states at those spins, and followed each along the line through the minima, with closed shells kept unpolarised. Lower electronic states were searched for at both minima's structures, and not at the other points. The points take a looser SCF tolerance than the default, which moved a test's energy by under 0.2 meV. Where the carrier leaves its orbital on the defect, the difference of the two curves is extended as a straight line. Levels have Kumagai and Oba's correction (Phys. Rev. B 89, 195205), and count from that method's own band edges. The ions beyond the cell are added, as a second vibration that a point charge displaces, to the relaxation energies, Huang–Rhys factors, light, barriers and cross-sections. Cross-sections follow Alkauskas, Yan and Van de Walle (Phys. Rev. B 90, 075202), on each method's anharmonic curves. All take HSE06's electron–phonon coupling with the bands within 26 meV of the edge, uncorrected for the cell's charge, and a point charge's Sommerfeld factor at HSE06's harmonic mean mass. That analysis is by our own code. There is no spin–orbit coupling, dispersion term, vibrational entropy or narrowing of the gap by vibrations.", "lab_check": {"result": "This kind missed most of the marks that were set before it was compared with measurements. Only its levels passed. The figures are HSE06's, mostly for Si, Ge and GaN, and no gate oxide or silicon nitride was checked.", "levels": "Passed in HSE06 and DD-r²SCAN, and missed in the other two. 55 of 57 were found, and missed by 0.13 eV on average (10% of the gap), and by up to 0.67. DD-r²SCAN's missed by 0.13, HISS's by 0.18 and r²SCAN's by 0.28. Differences within a host missed by 0.14 eV, which is 90% of their mean size, though those over 0.2 eV had the right sign in 93% of pairs. The only three in oxides (Ga₂O₃ and ZnO) were all about 0.4 eV too shallow (34 to 71% of their depth). HSE06's gaps of GaN and AlN are 8% too narrow, and the other hybrids' 5 to 16% too wide. Oxides' gaps may be further off.", "relaxation_energies": "Missed. 20 were too large by 0.17 eV on average (53% of the measured mean), as an offset and not a factor, and the other hybrids' were larger still. In GaN about 0.07 eV of that comes from how the measured ones are defined. Changes within a host were good to 28%, and those over 0.1 eV had the right sign in 96% of pairs. Ten phonon energies were 37% too low, largely as they leave out the ions beyond the cell.", "light": "Missed. All 16 energies were too low, by 0.45 eV on average (17%; DD-r²SCAN's missed by 12% and HISS's by 11%) and by up to 1.3 in ZnO, though changes over 0.2 eV within a host all had the right sign. Ten widths in GaN were within 11% on average, but their order was unreliable.", "cross_sections": "Missed badly. 30 of 44 got a value. The 16 that release under three times their relaxation energy were off by a median factor of 10, and by up to 10⁵. The other 14 were off by a median factor of about 6,000, and by up to 10¹⁰ or more, nearly all too low, as were all 7 at attractive centres.", "barriers": "Missed. The cross-sections' own had a value for only 11, which missed by 0.02 eV on average, or as much as their size. Of the 16 classical barriers on the curves, 8 were under 0.1 eV, and the rest were 0.12 to 2.3 eV. So a high barrier or a small cross-section here doesn't show that the real capture is slow."}, "known_error": "A random sample, of 69 levels of 25 defects, was repeated in HSE06 in a cell about twice as large, at one k-point. In gaps over 2 eV the levels moved by 0.3% of the gap on average, the relaxation energies by 1.5% of their mean and the barriers by 5% of theirs. In narrower gaps those were 1.3%, 7% and 27%, the last mostly in a few cases. Cross-sections typically moved under twofold, but at worst by over 10⁵ (in Ge). By the later, fuller set of those repeats, about one in nine distances between the minima, and one in seven Huang–Rhys factors, moved by 10% or more. Searching 26 crossings in all coordinates changed their barriers by about 20% of their mean, and lowered 5 by over 0.1 eV. In a small cell, VASP's HSE06 repeated 172 sums of the two relaxation energies to 0.3% of their mean in the wider gaps, and to 0.5% in the narrower. In one more it ended in another electronic state, and was 55% higher. A barrier that rests on an extended curve is rough. Searching 47 defects again, with three times the random moves, found a state that was over 0.1 eV lower at 5 of their 154 stable charges (3%), all in oxides.", "definitions": "Q is the mass-weighted distance along the straight line from the higher charge's minimum (x = 0) to the lower's (x = 1). A charge's relaxation energy is its energy at the other's structure above its own minimum. Its phonon energy is from the cell's curvature along Q about that minimum, and its Huang–Rhys factor counts the phonons in its relaxation. A barrier on the curves is the least classical energy at which the two states meet, with the carrier at its band's edge. Tunnelling or a crossing off the line can make a real activation energy far lower, and a repulsive centre's field adds to it. Marcus's is (released − λ)²/4λ, for the mean relaxation energy λ, where the two are within twofold. A capture is inverted if it releases more than the final charge's relaxation energy. Light's energies are vertical ones, between the level and that band's edge. They're given where they lie in the gap and both charges keep the carrier on the defect, and don't show that it glows. A width is at half height, for a Gaussian. It takes one vibration along the line for all those in the cell, and so is narrower than they would give wherever soft and stiff ones both take part. A cross-section is for direct capture by many phonons alone, into one final structure, and is the coefficient over √(3kT/m), with the density-of-states mass. It leaves out capture through excited or hydrogen-like states, other vibrations, Auger capture and light, so a real one can be far larger. The carrier is taken to be in its band, though many oxides trap holes by themselves. A host's atom between the sites, with an empty site beside it, has sometimes just swung aside by about 1 Å, with its bonds whole. A small v is a vacancy.", "band_gap_eV": {"HSE06": 3.02, "DD-r²SCAN": 4.08, "HISS": 4.04, "r²SCAN": 1.79}, "level_above_valence_band_eV": {"HSE06": 1.05, "DD-r²SCAN": 1.37, "HISS": 1.17, "r²SCAN": 0.71}, "distance_between_the_minima_u½Å": {"HSE06": 2.98, "DD-r²SCAN": 3.02, "HISS": 3.06, "r²SCAN": 2.9}, "longest_move_of_an_atom_Å": {"HSE06": 0.28, "DD-r²SCAN": 0.29, "HISS": 0.3, "r²SCAN": 0.27}, "part_of_each_relaxation_energy_from_ions_beyond_the_cell_eV": 0.26, "states": [{"charge": 1, "net_spin_μB": 3, "structure_in_HSE06": "One Mn lies on a 5-fold site of Ga, with 5 O at 1.77 to 2.02 Å.", "relaxation_is_a_rough_one_from_an_extended_curve_in": "r²SCAN", "relaxation_energy_eV": {"HSE06": 1.14, "DD-r²SCAN": 1.16, "HISS": 1.24, "r²SCAN": 0.99}, "phonon_energy_meV": {"HSE06": 32, "DD-r²SCAN": 32, "HISS": 33, "r²SCAN": 30}, "Huang_Rhys_factor": {"HSE06": 31.0, "DD-r²SCAN": 32.0, "HISS": 33.0, "r²SCAN": 28.0}}, {"charge": 0, "net_spin_μB": 4, "structure_in_HSE06": "One Mn lies on a 5-fold site of Ga, with 5 O at 1.90 to 1.97 Å.", "relaxation_energy_eV": {"HSE06": 1.36, "DD-r²SCAN": 1.44, "HISS": 1.51, "r²SCAN": 1.16}, "phonon_energy_meV": {"HSE06": 32, "DD-r²SCAN": 32, "HISS": 33, "r²SCAN": 30}, "Huang_Rhys_factor": {"HSE06": 38.0, "DD-r²SCAN": 40.0, "HISS": 42.0, "r²SCAN": 34.0}}], "electron_capture": {"reaction": "Mn_Ga(+1) + e⁻ → Mn_Ga(0)", "centre": "attractive", "energy_released_eV": {"HSE06": 1.97, "DD-r²SCAN": 2.71, "HISS": 2.88, "r²SCAN": 1.08}, "barrier_on_the_curves_eV": {"HSE06": 0.06, "r²SCAN": 0.0}, "Marcus's_barrier_eV": {"HSE06": 0.11, "DD-r²SCAN": 0.39, "HISS": 0.41, "r²SCAN": 0.0}, "emitted_light_eV": {"HSE06": 0.61, "DD-r²SCAN": 1.28, "HISS": 1.37}, "its_width_at_0_K_eV": {"DD-r²SCAN": 0.58, "HISS": 0.6}, "absorbed_light_that_frees_the_carrier_eV": {"DD-r²SCAN": 3.88}, "doubts_on_the_cross_section": "An attractive centre often captures much faster through its hydrogen-like states.", "direct_multiphonon_cross_section_at_300_K_cm²": {"HSE06": 3e-16, "DD-r²SCAN": 1.4e-18, "HISS": 7.6e-19, "r²SCAN": 1.6e-15}, "its_range_among_the_hybrids_in_decades": 2.6, "in_HSE06": {"coupling_eV_per_u½Å": 0.0051, "coupling_taken_at": "Mn_Ga(0)", "Sommerfeld_factor_at_300_K": 6.9, "coefficient_at_300_K_cm³_per_s": 7e-09, "cross_section_cm²": {"150 K": 3.3e-16, "450 K": 2.9e-16}, "its_activation_energy_near_300_K_eV": 0.0}}, "hole_capture": {"reaction": "Mn_Ga(0) + h⁺ → Mn_Ga(+1)", "centre": "neutral", "energy_released_eV": {"HSE06": 1.05, "DD-r²SCAN": 1.37, "HISS": 1.17, "r²SCAN": 0.71}, "barrier_rests_on_an_extended_curve_in": "DD-r²SCAN and r²SCAN", "barrier_on_the_curves_eV": {"HSE06": 0.0, "DD-r²SCAN": 0.01, "HISS": 0.0, "r²SCAN": 0.02}, "Marcus's_barrier_eV": {"HSE06": 0.01, "DD-r²SCAN": 0.0, "HISS": 0.01, "r²SCAN": 0.03}, "emitted_light_eV": {"DD-r²SCAN": 0.2}, "absorbed_light_that_frees_the_carrier_eV": {"HSE06": 2.41, "DD-r²SCAN": 2.8, "HISS": 2.67}, "doubts_on_the_cross_section": "The coupling along the line is very weak, as it is where symmetry forbids it, so other vibrations, or a band just past the edge, may carry the capture.", "direct_multiphonon_cross_section_at_300_K_cm²": {"HSE06": 1.7e-17, "DD-r²SCAN": 1.5e-17, "HISS": 1.8e-17, "r²SCAN": 7.1e-18}, "its_range_among_the_hybrids_in_decades": 0.1, "in_HSE06": {"coupling_eV_per_u½Å": 0.0008, "coupling_taken_at": "Mn_Ga(+1)", "Sommerfeld_factor_at_300_K": 1.0, "coefficient_at_300_K_cm³_per_s": 1.4e-10, "cross_section_cm²": {"150 K": 2.9e-17, "450 K": 1.2e-17}, "its_activation_energy_near_300_K_eV": -0.02}}, "agreement_between_methods": {"the_level_lies": {"in the gap's lower half": "HSE06, DD-r²SCAN, HISS and r²SCAN"}, "the_lower_barrier_on_the_curves_is": {"the hole's": "HSE06, DD-r²SCAN and HISS", "neither, within 0.05 eV or both too high": "r²SCAN"}, "the_electron's_capture_is": {"inverted": "HSE06, DD-r²SCAN and HISS", "not inverted": "r²SCAN"}, "the_hole's_capture_is": {"not inverted": "HSE06, HISS and r²SCAN", "inverted": "DD-r²SCAN"}, "range_of_λ_among_the_hybrids_as_percent_of_its_mean": 10}, "atoms_in_HSE06": {"orbital_that_takes_the_carrier": "By Löwdin's projections at x = 0.5 and one k-point, which can make like atoms differ, it has 47% on Mn1 (mostly d), 23% on O1 (mostly p), 10% on O2 (mostly p) and 9% on O3 (mostly p), and 1% on the half of the atoms that is furthest from the defect.", "bonds_and_near_distances_that_change_most_Å_from_+1_to_0": ["Ga1–O1 2.384 → 2.081", "O1–Mn1 1.772 → 1.967", "Zn2–O3 2.437 → 2.291", "Zn1–O2 2.431 → 2.290", "O2–Mn1 1.840 → 1.973", "O3–Mn1 1.842 → 1.972"], "columns": "atom | place at x = 0, in Å from the defect's middle | move to x = 1, in Å | moments at x = 0 and 1, in μB | Bader charges likewise", "nearest_atoms": ["Mn1 | 0.00 0.00 0.00 | 0.04 0.02 -0.05 | 2.81 3.67 | 2.01 1.84", "O1 | 1.53 0.89 -0.14 | 0.19 0.11 -0.18 | 0.02 0.08 | -1.15 -1.32", "O2 | -1.50 1.06 -0.14 | -0.14 0.00 -0.07 | 0.05 0.07 | -1.25 -1.33", "O3 | 0.16 -1.83 -0.13 | -0.07 -0.12 -0.07 | 0.05 0.07 | -1.25 -1.33", "O4 | -0.01 -0.01 1.85 | 0.05 0.03 -0.01 | 0.01 0.02 | -1.23 -1.29", "O5 | 0.06 0.03 -2.02 | 0.01 0.01 0.00 | -0.02 -0.01 | -1.28 -1.29", "Ga1 | 1.64 0.95 -2.52 | 0.05 0.03 0.12 | 0.01 0.01 | 1.98 1.99", "Zn1 | -1.65 0.98 -2.56 | -0.01 0.00 0.07 | 0.00 0.01 | 1.35 1.36", "Zn2 | 0.03 -1.92 -2.56 | -0.01 -0.01 0.07 | 0.00 0.01 | 1.35 1.36"]}, "curves_in_HSE06": {"columns": "x | Q in u½Å | the cell's energy in eV above its own minimum, of Mn_Ga(+1) | of Mn_Ga(0). Brackets mark a point that the curve leaves out, as one charge's electrons are changing their state there or before it, and a dash one that wasn't obtained.", "points": ["-1.36 | -4.04 | 2.628 | –", "-1.03 | -3.08 | 1.427 | –", "-0.71 | -2.11 | 0.626 | (3.147)", "-0.38 | -1.12 | 0.163 | 2.135", "0.00 | 0.00 | 0.000 | 1.100", "0.25 | 0.74 | 0.064 | 0.609", "0.50 | 1.49 | 0.243 | 0.268", "0.75 | 2.23 | 0.519 | 0.067", "1.00 | 2.98 | 0.875 | 0.000", "1.36 | 4.05 | (1.309) | 0.141", "1.74 | 5.19 | – | 0.612", "2.11 | 6.29 | – | 1.425", "2.47 | 7.35 | – | 2.640"]}, "host_crystal": {"primitive_cell_Å": ["6.6346 0.0248 0.0275", "-1.6479 2.8543 0.0000", "1.6985 0.9806 8.6074"], "supercell_matrix": [[-2, -3, 1], [0, 3, -1], [-1, -3, -1]], "nearest_image_Å": 13.2, "means_over_directions_in_r²SCAN": {"optical_permittivity": 4.05, "static_permittivity": 11.9, "mean_longitudinal_optical_phonon_meV": 70}, "masses_of_one_band_and_valley_in_HSE06": {"electron": {"density_of_states": 0.25, "harmonic_mean": 0.25}, "hole": {"density_of_states": 2.1, "harmonic_mean": 1.7}}}, "run_times": ["HSE06 relaxation and search for lower electronic states in our DFT code, 3 runs (168 atoms): 32 to 36 s each on one H200.", "HSE06 in our DFT code: both charges' relaxations, the points of both curves, and the searches for lower electronic states (168 atoms): 238 s on one H200.", "HSE06 relaxation of the perfect supercell, and band edges in the primitive cell, in our DFT code (168 atoms): 20 s on one H200.", "HSE06 electron–phonon couplings with the band edges in our DFT code (168 atoms): 179 s on one H200.", "DD-r²SCAN in our DFT code: both charges' relaxations, the points of both curves, and the searches for lower electronic states (168 atoms): 341 s on one H200.", "DD-r²SCAN relaxation of the perfect supercell, and band edges in the primitive cell, in our DFT code (168 atoms): 27 s on one H200.", "HISS in our DFT code: both charges' relaxations, the points of both curves, and the searches for lower electronic states (168 atoms): 313 s on one H200.", "HISS relaxation of the perfect supercell, and band edges in the primitive cell, in our DFT code (168 atoms): 41 s on one H200.", "r²SCAN in our DFT code: both charges' relaxations, the points of both curves, and the searches for lower electronic states (168 atoms): 1,072 s on 32 vCPUs (Intel Xeon).", "r²SCAN relaxation of the perfect supercell, and band edges in the primitive cell, in our DFT code (168 atoms): 18 s on 32 vCPUs (AMD EPYC)."]}